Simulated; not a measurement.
{"material": "amorphous Fe₅₁Co₃₆Nb₁₃", "nominal_atomic_percent": {"Co": 36.0, "Fe": 51.0, "Nb": 13.0}, "how_its_cells_were_made": "The learned potential PET-OMat-S 1.0 cooled 4 melts of about 100 atoms (starting temperature 1700 to 1900 K) at 13 to 44 K/ps, with its pressure corrected to DFT's, to 45% of their starting temperature, and then to 300 K in a few ps. VASP, in r²SCAN at one k-point, with collinear spin from a ferromagnetic start, then relaxed each glass's atoms and volume at 0 K. So fast a quench leaves more disorder than a real glass has, and the composition may really crystallise or unmix.", "cell": "Number 2 of 4. One cell's values scatter about the glass's.", "atoms_in_the_cell": {"Co": 37, "Fe": 52, "Nb": 13}, "structure": {"method": "A learned potential's quench, relaxed in r²SCAN by VASP.", "cubic_cell_side_angstrom": 10.805, "positions_angstrom": {"Co": [[4.64, 1.48, 10.04], [3.84, 6.6, 9.82], [5.79, 3.87, 4.4], [9.46, 8.74, 1.62], [4.39, 1.16, 1.84], [8.88, 1.4, 9.89], [9.23, 1.73, 3.44], [7.54, 7.9, 9.22], [3.14, 2.92, 0.81], [0.07, 7.85, 10.09], [8.39, 6.34, 2.29], [7.53, 5.23, 9.06], [0.77, 9.14, 3.22], [9.64, 6.78, 5.92], [3.88, 5.36, 1.32], [7.99, 0.13, 1.33], [0.27, 0.43, 4.17], [6.07, 8.5, 7.29], [7.94, 8.61, 5.68], [0.89, 9.35, 0.87], [2.95, 0.05, 8.64], [7.79, 3.9, 2.91], [9.53, 7.66, 3.85], [7.43, 4.38, 0.61], [6.8, 10.56, 9.89], [9.88, 0.18, 7.74], [0.01, 6.92, 1.91], [2.69, 5.73, 6.21], [9.45, 8.42, 7.79], [5.58, 10.08, 2.65], [1.98, 3.14, 6.89], [3.58, 4.78, 8.07], [9.76, 4.58, 1.55], [8.9, 2.46, 1.24], [3.26, 3.25, 3.14], [10.62, 2.34, 8.41], [1.02, 7.56, 6.61]], "Fe": [[8.01, 3.15, 5.14], [2.93, 7.84, 5.04], [2.45, 7.48, 2.72], [2.05, 7.01, 0.46], [3.71, 0.71, 6.33], [2.05, 1.02, 2.45], [0.87, 6.58, 4.35], [8.83, 6.56, 0.02], [7.66, 6.7, 7.15], [4.46, 7.79, 1.02], [4.51, 1.49, 4.18], [0.89, 9.24, 8.28], [5.52, 6.34, 8.3], [7.73, 5.69, 4.82], [0.8, 4.35, 8.6], [3.92, 3.52, 5.66], [1.61, 4.14, 4.64], [0.2, 5.48, 10.62], [3.05, 9.62, 1.71], [8.46, 2.15, 7.42], [7.61, 10.4, 7.64], [2.55, 0.61, 0.14], [6.18, 6.31, 10.76], [5.37, 3.44, 2.05], [2.75, 8.95, 10.03], [2.03, 9.81, 6.05], [8.63, 10.0, 3.46], [2.4, 2.42, 9.14], [6.66, 1.9, 0.55], [8.36, 0.57, 5.49], [0.58, 0.37, 9.72], [6.69, 2.03, 8.89], [4.7, 8.05, 3.41], [0.44, 2.71, 2.98], [10.38, 0.43, 1.49], [5.33, 8.5, 9.57], [9.92, 4.77, 4.0], [1.23, 0.86, 7.18], [2.12, 1.69, 4.84], [0.41, 5.16, 6.43], [9.93, 6.25, 8.47], [1.7, 6.63, 8.69], [3.58, 5.55, 3.92], [9.25, 3.86, 9.8], [7.12, 8.02, 3.64], [3.16, 10.13, 4.0], [4.41, 2.44, 7.85], [8.97, 4.51, 6.98], [2.47, 4.7, 10.28], [6.19, 1.6, 6.25], [5.23, 10.72, 8.09], [4.87, 10.23, 0.29]], "Nb": [[6.84, 1.43, 3.37], [7.0, 8.55, 1.06], [0.58, 2.71, 0.21], [10.3, 9.49, 5.73], [10.47, 2.5, 5.73], [1.51, 4.91, 2.11], [9.21, 9.68, 10.04], [3.59, 8.26, 7.5], [5.97, 5.88, 2.63], [5.1, 4.02, 10.06], [6.29, 4.18, 7.01], [5.71, 9.88, 5.29], [5.38, 6.69, 5.58]]}}, "density": {"method": "The volume that VASP's r²SCAN gave after the learned potential's quench.", "known_error": "Against 31 measured amorphous metals it was 3% high on average, and its root-mean-square error in a change was 9%.", "g_per_cm3": 8.28}}